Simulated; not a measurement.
{"material": "amorphous Sr₀.₈Si₀.₂O₁.₂ on monolayer MoS₂", "family": "amorphous insulators on monolayer channels", "design": {"channel": "MoS2", "host": "Sr", "guest": "Si", "share": 0.2, "nitrogen": 0}, "what": "one cell of amorphous Sr₀.₈Si₀.₂O₁.₂", "formula": "Sr36O54Si9", "method": "Quenched from the melt with the learned potential PET-MAD, which also gave the vibrations, and relaxed with its cell in r²SCAN (our DFT code). The gap with vibrations is from one snapshot, so its difference from the gap at rest is noisy. A gap is at Γ. It passes over one filled level for every 20 anions, and up to as many empty ones that are spread over fewer than ten atoms. Our DFT code is version 0.2.0, and VASP is version 6.6.1, in our patched build r10. PET-MAD gives forces in two ways, as the gradient of its energy and by a quicker direct prediction, which needn't agree with it. This cell was quenched with the gradient, and the glasses in the method's own check against measurements with the direct forces. The optical permittivity is from r²SCAN in VASP.", "check_against_measurements": {"summary": "This method failed its check, against 20 barriers for holes by photoemission on MoS₂ and WS₂ of one or more layers. A change of insulator was 1.31 eV off (root mean square), where 0.5 was allowed and predicting no change gives 1.28. The values were 1.0 eV off, and the worst, one each of TiO₂ and ZnO, 2.5 eV. Three changes of channel on silica were 0.95 eV off, against 0.57. Six conduction edges by internal photoemission were from 0.4 eV too low to 1.4 eV too high. These figures are from before hydrogen was tethered to the anions in the melt. The channel's gap, which the barrier for electrons subtracts, is unchecked, as are the density, the permittivity and the bonds.", "properties": {}}, "caveats": ["By our own rule, a cell is partly crystallised if its cations' strongest Bragg peak is over half a perfect crystal's. Glassy ones have 0.15 to 0.4 of it, and some lie between.", "The hybrid's gaps of these glasses can miss those of real films by about 2 eV either way. Silica's is 9.9 eV against a measured 8.9 (Afanas'ev and Stesmans, 2000)."], "quench_ps": 13.8, "partly_crystallised": false, "density_g_cm3": 4.063, "optical_permittivity_zz": 2.986, "gap_ev": {"r2scan": 3.114, "hse06": 4.098, "dielectric_dependent_pbe0": 5.565, "dielectric_dependent_pbe0_with_vibrations": 5.485}, "cations": {"Si": {"anions_around": 4.0, "median_bond_angstrom": 1.638}, "Sr": {"anions_around": 5.639, "median_bond_angstrom": 2.528}}, "largest_force_left_ev_angstrom": 0.062, "structure_from_learned_potential": {"lattice_angstrom": [[12.097, 0.0, 0.0], [0.0, 12.097, 0.0], [0.0, 0.0, 12.097]], "sites_fractional": [["O", 0.2017, 0.0752, 0.7081], ["Sr", 0.6185, 0.0977, 0.3193], ["O", 0.7067, 0.5052, 0.9081], ["O", 0.5051, 0.6199, 0.3684], ["Sr", 0.1246, 0.4, 0.2862], ["Sr", 0.1781, 0.204, 0.5387], ["O", 0.6707, 0.2052, 0.7323], ["Sr", 0.2447, 0.8979, 0.5996], ["O", 0.405, 0.2288, 0.6387], ["O", 0.9679, 0.4927, 0.8389], ["Sr", 0.5779, 0.3381, 0.6114], ["O", 0.227, 0.4743, 0.6826], ["Sr", 0.1397, 0.5987, 0.8325], ["O", 0.5528, 0.1473, 0.5009], ["O", 0.3203, 0.4704, 0.2309], ["Si", 0.0354, 0.6604, 0.1516], ["Sr", 0.812, 0.7909, 0.5776], ["Sr", 0.8501, 0.6245, 0.9566], ["O", 0.0086, 0.7844, 0.2005], ["Sr", 0.5301, 0.1104, 0.8462], ["O", 0.5112, 0.4855, 0.7294], ["O", 0.6981, 0.7618, 0.0819], ["Sr", 0.4701, 0.3699, 0.2903], ["Si", 0.2207, 0.0792, 0.8415], ["O", 0.2059, 0.7701, 0.7697], ["O", 0.9271, 0.38, 0.3385], ["Sr", 0.7321, 0.8708, 0.9081], ["O", 0.8913, 0.9781, 0.6726], ["O", 0.412, 0.7432, 0.0652], ["Sr", 0.3318, 0.3421, 0.7898], ["Sr", 0.7106, 0.0654, 0.6082], ["O", 0.6312, 0.8785, 0.6149], ["Si", 0.1206, 0.1473, 0.2046], ["O", 0.8274, 0.7359, 0.7806], ["O", 0.1267, 0.9966, 0.892], ["O", 0.8301, 0.4472, 0.6693], ["Sr", 0.0815, 0.7664, 0.3987], ["O", 0.9926, 0.1292, 0.5505], ["O", 0.8999, 0.2256, 0.9367], ["Sr", 0.6887, 0.5888, 0.7256], ["Sr", 0.8391, 0.0931, 0.063], ["Si", 0.6226, 0.5674, 0.4145], ["Si", 0.5214, 0.8913, 0.69], ["O", 0.9041, 0.703, 0.4309], ["O", 0.1978, 0.2086, 0.8812], ["O", 0.5389, 0.8871, 0.8218], ["Sr", 0.6018, 0.2343, 0.084], ["O", 0.0003, 0.0887, 0.1863], ["Sr", 0.8723, 0.5145, 0.4685], ["Sr", 0.9866, 0.1306, 0.7747], ["O", 0.1968, 0.6177, 0.521], ["O", 0.845, 0.9961, 0.4616], ["O", 0.1335, 0.1849, 0.3336], ["Sr", 0.0061, 0.8547, 0.797], ["O", 0.0078, 0.318, 0.7243], ["O", 0.7534, 0.2073, 0.2207], ["O", 0.91, 0.9304, 0.9569], ["Sr", 0.9174, 0.1833, 0.3539], ["Si", 0.44, 0.1191, 0.5708], ["O", 0.0864, 0.67, 0.0247], ["O", 0.92, 0.5893, 0.1476], ["O", 0.2133, 0.0557, 0.1655], ["Si", 0.9583, 0.4404, 0.7133], ["O", 0.7117, 0.5833, 0.3126], ["O", 0.6439, 0.0466, 0.0056], ["Sr", 0.0557, 0.3292, 0.9532], ["O", 0.1362, 0.2601, 0.1292], ["Si", 0.1571, 0.4997, 0.5715], ["Sr", 0.3227, 0.1947, 0.0576], ["O", 0.2992, 0.8257, 0.4056], ["Sr", 0.0699, 0.9278, 0.0729], ["O", 0.045, 0.9085, 0.537], ["O", 0.4643, 0.1764, 0.2145], ["Sr", 0.8181, 0.7481, 0.2542], ["Sr", 0.2794, 0.5941, 0.0811], ["O", 0.5388, 0.9219, 0.2955], ["Sr", 0.3439, 0.8394, 0.8948], ["O", 0.4782, 0.0206, 0.6618], ["Sr", 0.3666, 0.6151, 0.6937], ["O", 0.1648, 0.4013, 0.4832], ["O", 0.6653, 0.637, 0.5221], ["O", 0.3401, 0.0704, 0.498], ["O", 0.027, 0.5167, 0.6204], ["O", 0.34, 0.0427, 0.8943], ["Sr", 0.5146, 0.4698, 0.9389], ["Sr", 0.7862, 0.4189, 0.2087], ["Sr", 0.5475, 0.8951, 0.1027], ["Sr", 0.3425, 0.0031, 0.311], ["O", 0.4661, 0.2779, 0.9366], ["Si", 0.9498, 0.0027, 0.5492], ["Sr", 0.7736, 0.3322, 0.8368], ["O", 0.5846, 0.432, 0.1386], ["O", 0.3101, 0.5233, 0.8997], ["O", 0.4279, 0.8054, 0.6492], ["Sr", 0.5682, 0.629, 0.1616], ["Sr", 0.3037, 0.6264, 0.3543], ["O", 0.6098, 0.4357, 0.4377], ["Sr", 0.505, 0.8068, 0.4487], ["O", 0.1288, 0.6097, 0.2352]]}, "structure_after_r2scan": {"lattice_angstrom": [[12.121, 0.417, -0.151], [0.417, 12.015, 0.36], [-0.151, 0.36, 12.015]], "sites_fractional": [["O", 0.2267, 0.0701, 0.7245], ["Sr", 0.6305, 0.0837, 0.3208], ["O", 0.6899, 0.5194, 0.9034], ["O", 0.5053, 0.6311, 0.3423], ["Sr", 0.1195, 0.4024, 0.2984], ["Sr", 0.181, 0.1975, 0.5451], ["O", 0.6648, 0.2213, 0.7279], ["Sr", 0.2435, 0.9072, 0.5969], ["O", 0.3962, 0.2341, 0.6294], ["O", 0.9658, 0.5015, 0.8447], ["Sr", 0.5506, 0.359, 0.6158], ["O", 0.2352, 0.4803, 0.682], ["Sr", 0.1419, 0.5852, 0.8337], ["O", 0.546, 0.1609, 0.4866], ["O", 0.3151, 0.4501, 0.2577], ["Si", 0.0351, 0.6711, 0.1404], ["Sr", 0.8317, 0.7923, 0.5828], ["Sr", 0.8415, 0.6229, 0.9518], ["O", 0.9981, 0.792, 0.1915], ["Sr", 0.5322, 0.1193, 0.8436], ["O", 0.5007, 0.5218, 0.7185], ["O", 0.699, 0.7727, 0.0671], ["Sr", 0.4819, 0.3533, 0.2976], ["Si", 0.2363, 0.0561, 0.8606], ["O", 0.222, 0.7469, 0.7494], ["O", 0.9233, 0.3751, 0.3404], ["Sr", 0.7571, 0.8933, 0.9023], ["O", 0.8898, 0.9892, 0.6902], ["O", 0.4102, 0.6647, 0.0112], ["Sr", 0.296, 0.3132, 0.7931], ["Sr", 0.7069, 0.0768, 0.613], ["O", 0.6418, 0.8712, 0.6162], ["Si", 0.1249, 0.1477, 0.2139], ["O", 0.8446, 0.7481, 0.7878], ["O", 0.1776, 0.9422, 0.899], ["O", 0.8247, 0.4779, 0.6721], ["Sr", 0.0723, 0.7684, 0.398], ["O", 0.0074, 0.118, 0.5585], ["O", 0.8835, 0.2435, 0.9533], ["Sr", 0.6678, 0.6208, 0.7185], ["Sr", 0.8441, 0.0982, 0.0744], ["Si", 0.6191, 0.568, 0.4002], ["Si", 0.5361, 0.8968, 0.6933], ["O", 0.9012, 0.7035, 0.4264], ["O", 0.1728, 0.171, 0.9038], ["O", 0.5606, 0.89, 0.8259], ["Sr", 0.5992, 0.2405, 0.077], ["O", 0.0082, 0.09, 0.1966], ["Sr", 0.867, 0.5125, 0.4665], ["Sr", 0.9808, 0.1306, 0.8038], ["O", 0.1854, 0.607, 0.5004], ["O", 0.844, 0.008, 0.4749], ["O", 0.1438, 0.1711, 0.3451], ["Sr", 0.0244, 0.845, 0.8058], ["O", 0.9924, 0.3242, 0.735], ["O", 0.7514, 0.2049, 0.2266], ["O", 0.9345, 0.9697, 0.943], ["Sr", 0.9231, 0.1786, 0.3619], ["Si", 0.4435, 0.1271, 0.565], ["O", 0.0821, 0.6871, 0.0129], ["O", 0.9281, 0.5943, 0.1415], ["O", 0.2208, 0.0607, 0.1668], ["Si", 0.9516, 0.4546, 0.7206], ["O", 0.7143, 0.5717, 0.3045], ["O", 0.6558, 0.0539, 0.0054], ["Sr", 0.0524, 0.3334, 0.9634], ["O", 0.1301, 0.2688, 0.1448], ["Si", 0.1505, 0.498, 0.5744], ["Sr", 0.3168, 0.2151, 0.0606], ["O", 0.3064, 0.8191, 0.4211], ["Sr", 0.0862, 0.9336, 0.076], ["O", 0.0317, 0.8901, 0.5612], ["O", 0.4698, 0.1694, 0.2078], ["Sr", 0.8115, 0.7396, 0.2448], ["Sr", 0.2691, 0.5484, 0.0843], ["O", 0.5452, 0.9164, 0.2839], ["Sr", 0.3551, 0.8168, 0.8752], ["O", 0.5019, 0.0327, 0.6612], ["Sr", 0.3484, 0.6387, 0.6375], ["O", 0.1446, 0.3922, 0.5012], ["O", 0.6576, 0.6397, 0.5047], ["O", 0.3476, 0.0676, 0.5014], ["O", 0.0265, 0.5274, 0.6305], ["O", 0.3617, 0.0413, 0.9167], ["Sr", 0.4979, 0.4844, 0.9213], ["Sr", 0.786, 0.4089, 0.2009], ["Sr", 0.5492, 0.917, 0.0828], ["Sr", 0.3535, 0.0137, 0.3126], ["O", 0.459, 0.2854, 0.9236], ["Si", 0.9483, 0.0027, 0.5675], ["Sr", 0.7651, 0.3479, 0.8287], ["O", 0.5765, 0.4286, 0.1343], ["O", 0.2301, 0.4285, 0.9419], ["O", 0.4367, 0.821, 0.6603], ["Sr", 0.5715, 0.6265, 0.1358], ["Sr", 0.3056, 0.6276, 0.3415], ["O", 0.6009, 0.439, 0.4379], ["Sr", 0.5145, 0.8033, 0.4478], ["O", 0.1347, 0.6168, 0.2257]]}, "run_times": ["r²SCAN and HSE06 on the channel in our DFT code, 2 runs (3 to 12 atoms): 8 to 30 s each on 16 vCPUs (AMD EPYC, Intel Xeon).", "melt and quench of the film with PET-MAD, 16 runs (122 atoms): 2,081 to 2,317 s each on 4 vCPUs (AMD EPYC).", "relaxation of the sheet on the film with PET-MAD and D3, 16 runs (158 atoms): 270 to 605 s each on 4 vCPUs (AMD EPYC, Intel Xeon).", "r²SCAN+rVV10 relaxation of the stack in our DFT code, 16 runs (158 atoms): 66 to 121 s each on 16 vCPUs (AMD EPYC, Intel Xeon).", "melt, quench and vibrations of the glass with PET-MAD, on its energy's gradient, 6 runs (99 atoms): 2,998 to 3,094 s each on 4 vCPUs (AMD EPYC).", "r²SCAN relaxation of the glass in our DFT code, 6 runs (99 atoms): 210 to 465 s each on 16 vCPUs (AMD EPYC, Intel Xeon).", "levels of the glass in our DFT code, once with HSE06 and twice with dielectric-dependent PBE0, 6 runs (99 atoms): 215 to 635 s each on 16 vCPUs (AMD EPYC, Intel Xeon)."]}